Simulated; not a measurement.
{"formula": "La(H2PO2)3", "space_group": "P-1", "property": "elastic stiffness", "method": {"name": "r²SCAN, from the stresses under strains of about 1% with the atoms relaxed, at 0 K", "program": "dft", "known_error": "In our tests of r²SCAN on semiconductors and insulators without moments, the bulk modulus was typically 6% from the measured one (167 crystals), and the shear modulus 4%, mostly too high (57)."}, "notes": ["The constants are the independent ones, in Voigt's notation, with x along a and y in the plane of a and b.", "The first three moduli are a polycrystal's, as Hill's means of Reuss's and Voigt's bounds, and they give the sound speeds and the Debye temperature. The hydrostatic bulk modulus is a single crystal's, in the limit of zero pressure. The minimum conductivity is Cahill's estimate of what vibrations alone would carry in the same solid fully disordered, at high temperature, and isn't the crystal's.", "An elastically stable crystal can still have unstable vibrations.", "The remaining notes are on the crystal's structure and ground state.", "The gap in r²SCAN is typically 20 to 30% too narrow, by our tests."], "values": {"bulk_modulus_GPa": 30.5, "shear_modulus_GPa": 14.2, "young_modulus_GPa": 36.9, "poisson_ratio": 0.3, "elastically_stable": true, "elastic_constants_GPa": {"C11": 61.7, "C12": 16.2, "C13": 16.4, "C22": 73.3, "C23": 21.1, "C33": 43.5, "C44": 10.1, "C55": 11.6, "C66": 14.6, "C14": 2.0, "C15": -2.3, "C16": 0.4, "C24": 3.1, "C25": -1.5, "C26": 4.0, "C34": 3.7, "C35": -2.3, "C36": -4.0, "C45": -2.5, "C46": -2.5, "C56": 1.2}, "density_g_per_cm3": 2.84, "hydrostatic_bulk_modulus_GPa": 29.3, "bulk_modulus_bounds_GPa": [29.3, 31.8], "shear_modulus_bounds_GPa": [12.8, 15.6], "universal_anisotropy_index": 1.2, "bulk_over_shear_modulus": 2.15, "young_moduli_along_x_y_z_GPa": [54.1, 59.1, 33.0], "linear_compressibilities_along_x_y_z_per_TPa": [10.4, 6.98, 16.7], "longitudinal_sound_speed_km_per_s": 4.17, "transverse_sound_speed_km_per_s": 2.24, "mean_sound_speed_km_per_s": 2.5, "debye_temperature_K": 323, "minimum_lattice_thermal_conductivity_W_per_m_K": 0.91}, "structure": {"cell": {"a": 6.783, "b": 7.097, "c": 8.862, "alpha": 82.21, "beta": 74.59, "gamma": 71.83}, "sites": [["La", "2i", 0.2288, 0.4203, 0.1441], ["H", "2i", 0.1241, 0.8469, 0.6756], ["H", "2i", 0.1551, 0.9366, 0.8975], ["H", "2i", 0.2927, 0.8232, 0.3349], ["H", "2i", 0.2966, 0.4121, 0.5577], ["H", "2i", 0.3334, 0.0917, 0.5604], ["H", "2i", 0.399, 0.1401, 0.8107], ["P", "2i", 0.1784, 0.2785, 0.5628], ["P", "2i", 0.2204, 0.7756, 0.802], ["P", "2i", 0.3969, 0.8624, 0.1792], ["O", "2i", 0.0166, 0.2873, 0.7191], ["O", "2i", 0.0951, 0.3086, 0.4165], ["O", "2i", 0.1245, 0.612, 0.893], ["O", "2i", 0.2814, 0.0651, 0.1198], ["O", "2i", 0.4271, 0.6875, 0.0834], ["O", "2i", 0.4601, 0.7159, 0.7403]], "relaxed_in": "r²SCAN", "starting_structure": "a measured one from the Crystallography Open Database"}, "ground_state": {"method": "r²SCAN", "program": "dft", "energy_above_hull_meV_per_atom": 48, "magnetic_order": "none"}, "run_times": {"this_property": ["r²SCAN relaxation in a fixed cell for the elastic constants, 13 runs (32 atoms, 60 k-points): from 18 s (6 steps) to 39 s (7 steps) on 16 vCPUs (AMD EPYC), summing to 6.2 min."]}}